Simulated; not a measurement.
{"material": "amorphous Zn₅₈Ga₄₂ oxide", "family": "amorphous oxide semiconductors", "design": {"base": "Zn", "second": "Ga", "second_percent": 42, "third": null, "third_percent": 0, "fourth": null, "fourth_percent": 0}, "nominal_atomic_percent": {"Ga": 19.0, "O": 54.75, "Zn": 26.24}, "method": "One cell of this glass, which learned potentials quenched from the melt and DFT then relaxed. One cell's values scatter about the glass's. Springs kept the hot anions from pairing. So fast a quench leaves more disorder than a real glass has, and the composition may really crystallise or unmix. VASP then calculated the cells in r²SCAN+rVV10 at one k-point, without spin. A cell counts as relaxed if no force is over 0.15 eV/Å. A learned potential proposes how the ions follow a strain or a field, and directions in which it slides are pinned. That can leave one cell's modulus a fifth too high. The moduli are Voigt's averages, an upper bound. Neighbours are counted within 1.32 times the cation's usual distance to its three nearest anions, and their means are over the cations. The mean bond length averages each kind of bond's median. The formation energy is from the elements' crystals and molecules, whose runs had their own cutoff and k-meshes, with no correction. The electrons' responses are plain r²SCAN's. ε∞ is from our DFT code, by perturbation theory on a 3×3×3 mesh, with the cells as VASP had relaxed them. The ions' part of κ is VASP's, with Born charges from a finite field at one k-point. The spectrum is VASP's, of independent electrons on a 3×3×3 mesh, with the empty bands raised by HSE06's shift. Tauc's line is fitted where α is 30,000 to 200,000 per cm, and no gap is given where it ends well below the cells' lowest transitions. The index is at 633 nm, from our DFT code's ε∞, with that spectrum's dispersion.", "check_against_measurements": {"summary": "Against measurements on dense films and bulk glasses of oxides and oxynitrides, this method's mean error, and its root-mean-square error in a change, were: density 1% low and 5% (45 cases); Young's modulus 18% low and 21% (29 cases); index 1% high and 3% (34 cases); dielectric constant κ 3% low and 37% (76 cases); Tauc gap 13% low and 23% (31 cases, and 1 with no value). Over amorphous materials of all sorts, they were 1% high and 2% for 50 bond lengths, and 1% high and 13% for 53 coordination numbers. No formation energy or thermal conductivity was compared. Those cases had ε∞ from VASP's finite field at one k-point, so the index and κ with our DFT code's ε∞ haven't been compared with measurements.", "properties": {"density": {"bar": "met", "least_change_taken_as_resolved": "12%"}, "Young's modulus": {"bar": "missed, with an error in a change of 21% (23% among films), against a bar of 11% and 64% for predicting no change", "least_change_taken_as_resolved": "26%"}, "refractive index": {"bar": "missed, with an error in a change of 4.1% among films, against a bar of 3.5% and 19% for predicting no change", "least_change_taken_as_resolved": "7%"}, "dielectric constant κ": {"bar": "missed, with an error in a change of 37% (45% among films), against a bar of 15% and 90% for predicting no change", "least_change_taken_as_resolved": "57%"}, "mean bond length": {"bar": "missed, with an error in a change of 2.7% among films, against a bar of 2% and 22% for predicting no change", "least_change_taken_as_resolved": "4%"}, "mean coordination number": {"bar": "missed, with an error in a change of 13% (15% among films), against a bar of 10% and 69% for predicting no change", "least_change_taken_as_resolved": "17%"}}}, "atoms_in_the_cell": {"Ga": 20, "O": 57, "Zn": 27}, "density_g_per_cm3": 5.122, "youngs_modulus_gpa": 75.59, "mean_coordination": 4.17, "mean_bond_length_angstrom": 1.928, "formation_energy_ev_per_atom": -1.744, "static_dielectric_constant": 11.436, "refractive_index": 1.969, "bulk_modulus_gpa": 66.963, "shear_modulus_gpa": 28.81, "electronic_dielectric_constant": 3.713, "hse06_gap_between_levels_at_gamma_ev": 2.656, "failures": [], "structure_from_the_learned_potential": {"cubic_cell_side_angstrom": 11.037, "positions_angstrom": {"Ga": [[3.577, 3.364, 0.736], [3.203, 0.768, 2.467], [0.66, 3.768, 10.423], [0.595, 10.076, 1.311], [0.577, 10.994, 7.237], [7.295, 9.425, 10.059], [4.521, 2.353, 7.583], [3.284, 10.905, 5.361], [1.16, 3.074, 7.621], [7.814, 8.793, 4.189], [1.318, 7.484, 3.224], [7.89, 2.122, 1.144], [3.23, 4.857, 9.126], [8.551, 0.959, 3.634], [4.422, 8.85, 3.397], [3.677, 10.328, 8.123], [8.617, 4.354, 7.87], [8.313, 6.599, 9.769], [10.859, 8.871, 9.365], [4.848, 7.581, 9.394]], "O": [[5.788, 6.293, 1.465], [4.243, 6.159, 8.348], [3.116, 7.682, 2.782], [0.852, 7.816, 8.292], [8.894, 10.156, 3.697], [9.12, 8.264, 9.095], [6.278, 8.734, 3.146], [3.76, 7.823, 10.824], [8.221, 4.785, 6.114], [10.159, 1.171, 4.75], [2.195, 10.05, 6.983], [6.696, 7.64, 9.703], [4.772, 8.883, 8.046], [5.764, 10.279, 10.804], [5.63, 2.091, 9.097], [8.591, 2.507, 7.77], [1.046, 1.599, 6.559], [5.655, 6.331, 5.698], [4.423, 10.259, 2.219], [8.375, 7.114, 3.57], [2.027, 2.712, 0.03], [6.976, 0.942, 2.385], [10.469, 9.766, 6.402], [2.968, 3.322, 8.049], [6.811, 3.533, 0.831], [4.304, 1.756, 1.225], [5.398, 3.614, 6.599], [2.269, 10.749, 1.179], [7.486, 8.454, 5.989], [3.543, 4.712, 1.945], [7.115, 5.046, 8.849], [1.629, 2.317, 2.855], [9.599, 5.442, 8.978], [8.292, 1.438, 10.544], [0.733, 5.844, 2.59], [10.975, 0.647, 0.634], [7.936, 9.181, 0.804], [4.243, 9.304, 5.16], [7.439, 1.577, 5.034], [1.09, 7.298, 5.05], [3.967, 1.153, 4.135], [9.192, 2.222, 2.437], [10.52, 3.843, 0.723], [1.535, 5.217, 9.712], [8.887, 6.576, 0.583], [0.151, 8.737, 0.115], [4.165, 0.669, 6.929], [5.849, 3.75, 3.863], [1.684, 10.8, 4.35], [7.712, 10.448, 8.559], [4.38, 4.303, 10.412], [0.448, 4.635, 6.984], [3.291, 0.002, 9.747], [0.149, 8.922, 2.726], [2.686, 4.457, 4.848], [0.073, 10.725, 8.992], [0.183, 2.547, 9.113]], "Zn": [[7.591, 6.324, 5.15], [9.608, 8.354, 1.189], [7.406, 1.277, 8.802], [1.755, 0.869, 10.58], [1.036, 1.647, 4.554], [7.029, 3.425, 5.431], [10.773, 10.128, 4.421], [6.437, 10.24, 1.702], [0.297, 6.02, 8.396], [3.9, 6.562, 1.287], [3.809, 9.631, 0.39], [4.531, 4.729, 4.988], [4.934, 0.963, 10.556], [9.149, 1.785, 6.172], [5.791, 5.391, 7.423], [7.288, 7.287, 1.854], [5.462, 8.252, 6.294], [6.234, 3.856, 10.098], [2.002, 4.317, 3.042], [5.915, 4.59, 2.174], [1.146, 8.428, 6.518], [8.653, 9.269, 7.33], [11.013, 2.264, 1.811], [10.269, 5.562, 1.453], [10.048, 1.106, 9.954], [1.36, 5.516, 5.594], [5.728, 1.754, 3.686]]}}, "structure_relaxed_by_dft": {"cubic_cell_side_angstrom": 10.97, "positions_angstrom": {"Ga": [[3.535, 3.348, 0.743], [3.137, 0.766, 2.457], [0.608, 3.767, 10.36], [0.574, 10.013, 1.307], [0.593, 10.929, 7.224], [7.273, 9.376, 9.998], [4.499, 2.352, 7.521], [3.284, 10.831, 5.319], [1.144, 3.052, 7.573], [7.798, 8.721, 4.133], [1.272, 7.412, 3.205], [7.852, 2.174, 1.155], [3.219, 4.847, 9.063], [8.493, 0.964, 3.62], [4.388, 8.759, 3.353], [3.706, 10.276, 8.069], [8.649, 4.314, 7.821], [8.278, 6.53, 9.721], [10.824, 8.797, 9.334], [4.83, 7.541, 9.33]], "O": [[5.678, 6.326, 1.455], [4.236, 6.131, 8.258], [3.053, 7.623, 2.741], [0.924, 7.778, 8.251], [8.86, 10.1, 3.647], [9.1, 8.167, 9.004], [6.248, 8.684, 3.115], [3.669, 7.792, 10.708], [8.218, 4.746, 6.069], [10.121, 1.158, 4.73], [2.218, 10.002, 6.925], [6.667, 7.589, 9.677], [4.812, 8.841, 7.982], [5.719, 10.216, 10.717], [5.59, 2.11, 9.048], [8.588, 2.461, 7.762], [1.096, 1.576, 6.512], [5.641, 6.281, 5.607], [4.374, 10.192, 2.198], [8.378, 7.053, 3.48], [1.976, 2.695, 0.052], [6.938, 0.953, 2.367], [10.422, 9.71, 6.38], [2.947, 3.313, 7.994], [6.793, 3.599, 0.836], [4.301, 1.764, 1.256], [5.381, 3.612, 6.546], [2.228, 10.718, 1.124], [7.484, 8.353, 5.936], [3.502, 4.701, 1.959], [7.122, 5.036, 8.774], [1.625, 2.287, 2.83], [9.609, 5.349, 9.009], [8.182, 1.419, 10.501], [0.662, 5.754, 2.632], [10.809, 0.624, 0.668], [7.918, 9.146, 0.809], [4.212, 9.211, 5.12], [7.392, 1.538, 5.048], [1.052, 7.246, 5.032], [3.933, 1.172, 4.116], [9.122, 2.301, 2.492], [10.375, 3.798, 0.709], [1.529, 5.204, 9.673], [8.801, 6.53, 0.603], [0.155, 8.634, 0.146], [4.209, 0.662, 6.862], [5.822, 3.742, 3.831], [1.698, 10.716, 4.255], [7.739, 10.394, 8.503], [4.359, 4.308, 10.369], [0.354, 4.584, 6.947], [3.269, 0.043, 9.668], [0.105, 8.842, 2.719], [2.63, 4.373, 4.868], [0.134, 10.665, 8.999], [0.198, 2.478, 9.073]], "Zn": [[7.589, 6.265, 5.075], [9.561, 8.277, 1.298], [7.327, 1.269, 8.737], [1.668, 0.87, 10.436], [1.054, 1.65, 4.54], [7.006, 3.4, 5.381], [10.725, 10.072, 4.402], [6.388, 10.196, 1.68], [0.307, 6.012, 8.349], [3.791, 6.523, 1.22], [3.759, 9.594, 0.363], [4.481, 4.692, 4.961], [4.902, 0.987, 10.513], [9.098, 1.718, 6.161], [5.808, 5.379, 7.352], [7.209, 7.282, 1.764], [5.456, 8.186, 6.229], [6.214, 3.867, 10.03], [1.97, 4.27, 3.045], [5.828, 4.622, 2.164], [1.21, 8.38, 6.473], [8.636, 9.183, 7.269], [10.93, 2.246, 1.811], [10.105, 5.477, 1.522], [9.924, 1.082, 9.894], [1.274, 5.453, 5.542], [5.665, 1.769, 3.615]]}}, "run_times": ["r²SCAN response to a field in our DFT code, 4 runs (97 to 104 atoms): 25 to 32 s each on one H100."]}